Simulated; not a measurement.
{"formula": "Ba2MgBi2", "space_group": "Cmc2_1", "property": "Seebeck coefficient against doping and temperature", "of": {"carriers": "holes"}, "method": {"name": "Boltzmann equation at a constant relaxation time, on r²SCAN's bands with spin–orbit coupling and without rVV10", "program": "The DFT code and BoltzTraP2 26.3.1", "known_error": "In our tests on 18 doped crystals with gaps under 1 eV in r²SCAN, it missed 76 measured coefficients by 24 μV/K in the median, and nine in ten by under 100. Our checks add no k-points between the lines that a note describes, so a value can occasionally be off by several times what they show, above all where many bands cross near an edge, as in a supercell."}, "notes": ["The undoped values hang on the gap, and the coefficient above all on the assumption that electrons and holes have the same relaxation time. At 300 K they hold only for a perfect crystal, since a real one's defects can outnumber so few carriers.", "Each mass is that of one parabolic band with as many holes and the same conductivity or Seebeck coefficient. Those are of the holes alone, and count the undoped crystal's own among them.", "The values without an axis are for grains of all orientations side by side.", "While one sign of carrier conducts, the coefficient depends on how the relaxation time changes with energy, and not on its length. The second set of values has scattering in proportion to the density of states, which in doped crystals missed measurements by more, nearly always falling short, and sometimes had the wrong sign.", "Doping only moves the Fermi level in the static crystal's bands, which is crude at 10²¹ per cm³. Phonon drag and polarons are left out, and whether the crystal can be so doped or so heated isn't calculated.", "The remaining notes are on the crystal's structure and ground state.", "The ground state's two gaps alone don't show whether spin–orbit coupling has inverted the bands.", "Without spin–orbit coupling, the gap in r²SCAN+rVV10 of a compound of Pb, Bi or Po can be far wider than the real one, as it is in PbTe and Bi₂Te₃.", "With spin–orbit coupling a gap in r²SCAN+rVV10 is usually too narrow, unless the bands are inverted, so it needn't be nearer the real one than the gap without."], "caution": "Some of these results are doubtful; see the notes after them.", "structure": {"cell": {"a": 4.996, "b": 18.659, "c": 8.538}, "sites": [["Ba", "4a", 0, 0.0325, 0], ["Ba", "4a", 0, 0.205, 0.3254], ["Mg", "4a", 0, 0.4076, 0.148], ["Bi", "4a", 0, 0.1686, 0.7278], ["Bi", "4a", 0, 0.4372, 0.7929]], "relaxed_in": "r²SCAN+rVV10", "starting_structure": "a calculated one from the Open Quantum Materials Database"}, "values": {"net_doping_per_cm3": [1e+18, 1e+19, 1e+20, 1e+21], "seebeck_coefficient_microvolt_per_K": {"300 K": [382, 207, 96, 16], "600 K": [422, 327, 162, 35], "900 K": [0, 305, 206, 56]}, "seebeck_coefficient_with_scattering_by_density_of_states_microvolt_per_K": {"300 K": [282, 110, 36, -8], "600 K": [316, 220, 82, -7], "900 K": [-60, 201, 124, 2]}, "seebeck_coefficient_by_axis_microvolt_per_K": {"a": {"300 K": [375, 198, 87, 18], "600 K": [412, 314, 153, 38], "900 K": [-33, 288, 199, 59]}, "b": {"300 K": [378, 203, 92, 21], "600 K": [451, 322, 159, 42], "900 K": [172, 342, 206, 61]}, "c": {"300 K": [420, 248, 122, 5], "600 K": [418, 367, 187, 24], "900 K": [-46, 308, 222, 46]}}, "conductivity_over_relaxation_time_1e18_per_ohm_m_s": {"300 K": [0.073, 0.66, 5.0, 28], "600 K": [0.062, 0.53, 4.6, 27], "900 K": [0.29, 0.51, 4.1, 25]}, "conductivity_over_relaxation_time_by_axis_1e18_per_ohm_m_s": {"a": {"300 K": [0.14, 1.2, 8.2, 41], "600 K": [0.11, 0.89, 7.4, 40], "900 K": [0.49, 0.83, 6.3, 37]}, "b": {"300 K": [0.055, 0.49, 3.6, 20], "600 K": [0.043, 0.38, 3.2, 19], "900 K": [0.15, 0.35, 2.8, 18]}, "c": {"300 K": [0.03, 0.29, 3.3, 23], "600 K": [0.037, 0.31, 3.3, 21], "900 K": [0.22, 0.36, 3.0, 19]}}, "undoped_seebeck_coefficient_microvolt_per_K": {"300 K": -149, "600 K": -100, "900 K": -73}, "undoped_seebeck_coefficient_with_scattering_by_density_of_states_microvolt_per_K": {"300 K": null, "600 K": -129, "900 K": -113}, "undoped_seebeck_coefficient_by_axis_microvolt_per_K": {"a": {"300 K": -43, "600 K": -105, "900 K": -106}, "b": {"300 K": null, "600 K": 55, "900 K": 107}, "c": {"300 K": -503, "600 K": -206, "900 K": -118}}, "undoped_conductivity_over_relaxation_time_1e18_per_ohm_m_s": {"300 K": 0.0001, "600 K": 0.033, "900 K": 0.29}, "undoped_conductivity_over_relaxation_time_by_axis_1e18_per_ohm_m_s": {"a": {"300 K": 0.00017, "600 K": 0.056, "900 K": 0.5}, "b": {"300 K": 7e-05, "600 K": 0.019, "900 K": 0.15}, "c": {"300 K": 7.2e-05, "600 K": 0.025, "900 K": 0.23}}, "undoped_carriers_of_each_sign_per_cm3": {"300 K": 600000000000000.0, "600 K": 2.5e+17, "900 K": 2.7e+18}, "fermi_level_below_the_valence_band_top_eV": {"300 K": [-0.04, 0.02, 0.13, 0.41], "600 K": [-0.16, -0.04, 0.1, 0.4], "900 K": [-0.23, -0.14, 0.06, 0.38]}, "conductivity_mass_in_electron_masses": {"300 K": [0.38, 0.43, 0.56, 1.0], "600 K": [0.52, 0.53, 0.61, 1.1], "900 K": [0.63, 0.64, 0.69, 1.1]}, "seebeck_mass_in_electron_masses": {"300 K": [0.42, 0.47, 0.74, 0.52], "600 K": [0.62, 0.64, 0.74, 0.59], "900 K": [null, 0.7, 0.73, 0.63]}, "highest_power_factor_over_relaxation_time_1e10_W_per_m_K2_s": {"300 K": 4.7, "600 K": 12, "900 K": 19}, "doping_at_that_power_factor_per_cm3": {"300 K": 1e+20, "600 K": 1e+20, "900 K": 2e+20}, "seebeck_coefficient_at_that_power_factor_microvolt_per_K": {"300 K": 84, "600 K": 138, "900 K": 160}, "with_a_coefficient_of_at_least_100_microvolt_per_K": {"highest_power_factor_over_relaxation_time_1e10_W_per_m_K2_s": {"300 K": 4.5}, "doping_at_that_power_factor_per_cm3": {"300 K": 9e+19}, "seebeck_coefficient_at_that_power_factor_microvolt_per_K": {"300 K": 100}}, "gap_of_these_bands_eV": 0.47}, "ground_state": {"method": "r²SCAN+rVV10", "program": "dft", "energy_above_hull_meV_per_atom": 0, "magnetic_order": "none"}, "notes_on_the_results": {"notes": ["The undoped crystal's own electrons and holes change the coefficient by 10 μV/K or more up to 10¹⁸ per cm³ at 600 K and up to 10¹⁹ at 900 K, and the second set's often at heavier doping and lower temperature too. Those values hang on the gap, and on giving electrons and holes the same relaxation time. r²SCAN usually makes a gap too narrow. HSE06 gives these bands a gap of 0.47 eV.", "The bands have a gap of 0.47 eV, against a gap of 0.90 eV without spin–orbit coupling.", "Within 0.3 eV of their top, the valence bands have maxima at Γ (one valley) and at a point near k = (0, 0.07, 0) (one valley, in one spin–orbit branch, 0.11 eV lower). Here k is in the reciprocal axes of the conventional cell. Valleys with a barrier of under 15 meV between them count as one. Where the coupling parts the spins, a valley that is named for a point may lie beside it. Where two bands cross, the interpolation can make the crossing look like a valley.", "The sums count the calculated bands' states within 1.2 eV of the band edges, with BoltzTraP2's limit on the Fermi function's argument (fd._FD_XMAX) set to 60. For the second set, our script finds the mean squared velocity at each energy in bins of 0.005 meV, on up to eight randomly shifted k-meshes.", "BoltzTraP2 interpolated the bands from 360 k-points that symmetry leaves distinct, and misses further points near the edges by about 1 meV. The crystal's lattice planes lie up to 9.3 Å apart, so each k-point near a band edge was put on a line of 16 across the zone, at right angles to those planes. As a check, the sums were repeated with lines of half as many, and with a Fourier series that is smoother from one line to the next, each time with other random shifts. That changes the given tables of Seebeck coefficients and conductivities by 4% or less, with a coefficient's size taken as at least 86 μV/K and at most 500. Any that it changes by over 5%, or doesn't give, is null, as is an axis's coefficient wherever its conductivity is. So is any mass or power factor that rests on one, or itself changes by over 10%, or whose best doping isn't settled. A Seebeck mass is also null where the coefficient is under 10 μV/K in size.", "The highest power factor is sought among the dopings of 10¹⁷ to 10²¹ per cm³ that give the coefficient the carriers' own sign, and leave the Fermi level within 0.5 eV of the gap. At 300 K its coefficient is under 100 μV/K in size, so the carriers' own conduction of heat would leave a poor thermoelectric."]}, "run_times": {"this_property": ["r²SCAN single point, 2 runs (10 atoms): 17 s (24 k-points) and 34 s (144 k-points) on 4 vCPUs (AMD EPYC).", "r²SCAN single point with band energies (10 atoms, 60 k-points, bands at 102 k-points): 25 s on 16 vCPUs (AMD EPYC).", "r²SCAN single point with band energies (10 atoms, 60 k-points, bands at 11 k-points): 23 s on 4 vCPUs (AMD EPYC).", "r²SCAN+SOC single point with band energies, 4 runs (10 atoms, 48 k-points): from 10 s (bands at 8 k-points) to 93 s (bands at 71 k-points) on 16 vCPUs, summing to 2.7 min.", "r²SCAN+SOC single point with band energies (10 atoms, 48 k-points, bands at 210 k-points): 2.9 min on 16 vCPUs (Intel Xeon).", "BoltzTraP2, band interpolation and Boltzmann transport, 3 runs (10 atoms, 20 bands): from 30 s (360 irreducible k-points) to 39 s (253 irreducible k-points) on 4 vCPUs (AMD EPYC), summing to 1.8 min.", "BoltzTraP2, band interpolation and search for valleys (10 atoms, 20 bands, 156 irreducible k-points): 7 s on 4 vCPUs (AMD EPYC).", "Together these used 1.8 vCPU-hours."]}}